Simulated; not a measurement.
{"formula": "GaH2Br5", "space_group": "P1", "property": "refractive index and optical absorption", "method": {"name": "r²SCAN+rVV10 by independent particles, moved to HSE06's gap, without excitons, local fields, phonons or spin–orbit coupling", "program": "dft", "known_error": "In our tests on 54 crystals with direct gaps over 1.2 eV, it missed the refractive index measured below the gap by 3% on average, while Abbe numbers were about a quarter too high, and absorption near the edge was often only half the measured."}, "notes": ["Local fields would lower the index and the absorption most for light polarised perpendicular to its chains.", "The onsets rest on HSE06's gap, which is too narrow in such halides, and leave out excitons, which lower a real edge and so take back part of that error. In our tests on five, that gap lay from 1.5 eV under the measured edge of absorption to 0.3 above it.", "The remaining notes are on the crystal's structure and ground state.", "The gap of a halide in r²SCAN+rVV10 is typically 25 to 35% too narrow, by our tests."], "caution": "Some of these results are doubtful; see the notes after them.", "structure": {"cell": {"a": 5.376, "b": 6.898, "c": 6.833, "alpha": 79.65, "beta": 67.74, "gamma": 65.17}, "sites": [["Ga", "1a", 0, 0, 0], ["H", "1a", 0.0338, 0.3944, 0.6123], ["H", "1a", 0.3591, 0.0807, 0.2251], ["Br", "1a", 0.0438, 0.2722, 0.1364], ["Br", "1a", 0.2058, 0.5205, 0.5076], ["Br", "1a", 0.4147, 0.6997, 0.9299], ["Br", "1a", 0.616, 0.9191, 0.3041], ["Br", "1a", 0.8121, 0.1328, 0.7306]], "relaxed_in": "r²SCAN+rVV10", "starting_structure": "a calculated one from the Alexandria database"}, "values": {"refractive_index_at_long_wavelengths": 1.82, "electronic_permittivity": 3.33, "refractive_index_at_589_nm": 1.86, "refractive_index_at_589_nm_by_polarisation": {"at 32° from c": 1.8, "at 25° from b": 1.83, "at 44° from a": 1.96}, "birefringence_at_long_wavelengths": 0.153, "birefringence_at_589_nm": 0.164, "abbe_number": 30, "onset_of_direct_absorption_at_1_per_μm_eV": 4.7, "onset_above_band_gap_eV": 0.04, "onset_of_direct_absorption_at_10_per_μm_eV": 5.02, "direct_absorption_at_589_nm_per_μm": 0, "efficiency_of_an_ideal_solar_cell_0.5_μm_thick_by_direct_absorption_percent": 0.0}, "ground_state": {"method": "r²SCAN+rVV10", "program": "dft", "energy_above_hull_meV_per_atom": 13, "magnetic_order": "none"}, "notes_on_the_results": {"notes": ["Every transition is moved up by 0.79 eV, which makes the least direct gap 4.65 eV, as in HSE06. That is also its band gap.", "The transition across r²SCAN+rVV10's least direct gap, at Γ, is allowed: its Kane energy 2|p|²/m is 1.36 eV, as a mean over polarisations.", "Some polarisation reaches 1 per μm at 4.65 eV, and at 4.94 eV all of them do, a spread of 0.28 eV. The first polarisation lies at 18° from c and the last at 42° from b, 87° apart.", "Up to 12 eV, the mean ε₂, smoothed by 0.1 eV, has peaks of 1.4 at 5.2 eV, 2.3 at 6.8 eV, 8.1 at 7.8 eV and 4.2 at 11.7 eV.", "Spin–orbit coupling, which is left out, narrows the band gap by 0.09 eV, and may move the onsets by as much."]}, "run_times": {"this_property": ["HSE06 single point with band energies (8 atoms, 36 k-points, bands at 7 k-points): 7 s on 16 vCPUs (AMD EPYC).", "r²SCAN+rVV10 single point with independent-particle optics (8 atoms, 96 k-points, 24-point k-mesh for the optics, 64 bands, k·p interpolation between the k-points): 82 s on 4 vCPUs (Intel Xeon).", "r²SCAN+rVV10 single point with independent-particle optics (8 atoms, 96 k-points, 1 k-point for the optics, 20 empty bands): 66 s on 4 vCPUs (Intel Xeon).", "Together these used 12 vCPU-minutes."]}}